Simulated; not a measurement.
{"material": "Ru₂B₃ on CdZnTe₂(110)", "family": "metallic compounds on III–V and II–VI semiconductors", "design": {"semiconductor": "CdZnTe2", "face": "(110)", "contact": "Ru2B3"}, "name": "Ru₂B₃ on CdZnTe₂(110)", "semiconductor": "CdZnTe2", "semiconductor_face": "(110)", "contact": "Ru2B3", "contact_structure": "relaxed from COD 1510952", "contact_space_group": "P6_3/mmc", "spin": "none, so any magnetic order is left out", "terminating_element": null, "segregated_element": null, "method": "Periodic cells of alternating semiconductor and contact, each with two interfaces and its own orientation of the contact, which takes the strain. The learned potential PET-MAD chose each cell's endings and arrangement. Our DFT code then relaxed all but the semiconductor's middle in r²SCAN (PAW, 480 eV). A barrier joins r²SCAN's Fermi level to the bulk's HSE06 band edges through the electrostatic potential in that middle, with spin–orbit coupling in the valence edge. It and the interface energy are means of the cell's two interfaces. The interface energy is against the bulk semiconductor and the strained contact, whose strain energy is the learned potential's, at the chemical potentials given, which are in the middle of any range that is left free, and against the pure element for any added atoms. That with no reservoir has each cell at the potentials that favour it least, of those that the two crystals allow with the difference between the two mixed elements held as given. A relaxation has settled once its forces are under 0.12 eV/Å and the next step promises under 0.03 eV, or once they are under 0.35 eV/Å and two steps have gained under 0.03 eV.", "check_against_measurements": {"summary": "This method failed its comparison with measurements on such contacts. Against 47 published barriers of cleanly laid contacts on III–V crystals, nearly all pure metals and two on an antimony-covered face, it was 0.30 eV off (root mean square), and 0.19 eV too low on average. The difference between two contacts on one crystal was 0.22 eV off, which is worse than the 0.17 eV of predicting none, though the difference between two semiconductors under one metal did beat that. These compounds, the ordered alloys and interface energies are unchecked. So these values are this method's, and aren't known to be a real contact's.", "properties": {}}, "notes": ["with one cell, the barrier is that of the arrangement found, and another search could give a different one", "every interface is clean and at 0 K; the search lets the outer 3 to 4 Å of each crystal mix, which for a reactive metal can take up most or all of the contact, as that may be only 11 Å thick", "the search is short and can miss the lowest arrangement, and the barriers have no image lowering or band bending", "the k-mesh is shifted to leave out the zone's centre, so states at a band's very edge aren't sampled; a negative barrier means that the Fermi level lies in the band, and its size is rough", "VASP supplied the band edges' small steps from the k-mesh to the true extrema, and the spin–orbit shift", "the two mixed elements' chemical potentials differ as the energies of formation of CdTe and ZnTe do, or as nearly as the contact allows", "CdZnTe₂ is an ordered crystal, which stands for the alloy with equal parts", "a parent compound's calculated gap is 0.2 to 0.4 eV too narrow, so this crystal's is probably narrower than the real alloy's", "the comparison with measurements above has no II–VI crystal; in a separate one, electron barriers on ZnS, ZnTe and CdTe were nearly 0.4 eV too low"], "electron_barrier_eV": 0.17, "hole_barrier_eV": 1.31, "hse06_band_gap_eV": 1.48, "interface_energy_J_per_m2": 1.17, "interface_energy_with_no_reservoir_J_per_m2": 1.57, "values_are": "means over the cells", "cells_without_a_result": 0, "barrier_standard_error_eV": 0.14, "barrier_standard_error_is": "from the 0.14 eV by which such a contact's cells usually scatter", "chemical_potentials_against_the_elements_eV": {"Cd": -0.56, "Zn": -0.56, "Te": -0.56, "Ru": -0.45, "B": -0.3}, "cells": [{"contact_face": "(0001)", "contact_strains_percent": [2.4, 1.2], "area_angstrom2": 114.0, "formula": "B120Cd28Ru90Te54Zn24", "electron_barrier_eV": 0.17, "hole_barrier_eV": 1.31, "interface_energy_J_per_m2": 1.17, "k_mesh": [4, 2, 1], "largest_force_eV_per_angstrom": 0.038, "relaxation_settled": true, "thickest_mixed_layer_angstrom": 0.0, "contact_atoms": 210, "contact_atoms_over_3.6_angstrom_from_the_semiconductors": 174, "structure_from_the_learned_potential": {"lattice_angstrom": [[-8.936, 0.0, 0.0], [-4.468, -12.753, 0.0], [-0.051, -4.574, 48.068]], "species": ["B", "B", "B", "B", "B", "B", "B", "B", "B", "B", "B", "B", "B", "B", "B", "B", "B", "B", "B", "B", "B", "B", "B", "B", "B", "B", "B", "B", "B", "B", "Ru", "Ru", "Ru", "Ru", "Ru", "Ru", "Ru", "Ru", "Ru", "Ru", "Ru", "Ru", "Ru", "Ru", "Ru", "Te", "Te", "Te", "Cd", "Te", "Cd", "Te", "Cd", "Cd", "Zn", "Te", "Zn", "Te", "Te", "Te", "Zn", "Zn", "Te", "Te", "Te", "Cd", "Cd", "Te", "Cd", "Cd", "Zn", "Te", "Zn", "Te", "Zn", "Te", "Zn", "Te", "Te", "Cd", "Te", "Cd", "Te", "Cd", "Te", "Cd", "Zn", "Te", "Zn", "Te", "Zn", "Te", "Zn", "Te", "Te", "Cd", "Te", "Cd", "Te", "Cd", "Te", "Cd", "Zn", "Te", "Zn", "Te", "Zn", "Te", "Zn", "Te", "Te", "Cd", "Te", "Cd", "Te", "Cd", "Te", "Cd", "Zn", "Te", "Zn", "Te", "Zn", "Te", "Zn", "Te", "Te", "Cd", "Te", "Cd", "Te", "Cd", "Te", "Cd", "Zn", "Te", "Zn", "Zn", "Te", "Te", "Te", "Zn", "Te", "Cd", "Cd", "Te", "Cd", "Cd", "Te", "Te", "Te", "Ru", "Ru", "Ru", "Ru", "Ru", "Ru", "Ru", "Ru", "Ru", "Ru", "Ru", "Ru", "Ru", "Ru", "Ru", "B", "B", "B", "B", "B", "B", "B", "B", "B", "B", "B", "B", "B", "B", "B", "B", "B", "B", "B", "B", "B", "B", "B", "B", "B", "B", "B", "B", "B", "B", "Ru", "Ru", "Ru", "Ru", "Ru", "Ru", "Ru", "Ru", "Ru", "Ru", "Ru", "Ru", "Ru", "Ru", "Ru", "B", "B", "B", "B", "B", "B", "B", "B", "B", "B", "B", "B", "B", "B", "B", "Ru", "Ru", "Ru", "Ru", "Ru", "Ru", "Ru", "Ru", "Ru", "Ru", "Ru", "Ru", "Ru", "Ru", "Ru", "B", "B", "B", "B", "B", "B", "B", "B", "B", "B", "B", "B", "B", "B", "B", "B", "B", "B", "B", "B", "B", "B", "B", "B", "B", "B", "B", "B", "B", "B", "Ru", "Ru", "Ru", "Ru", "Ru", "Ru", "Ru", "Ru", "Ru", "Ru", "Ru", "Ru", "Ru", "Ru", "Ru", "B", "B", "B", "B", "B", "B", "B", "B", "B", "B", "B", "B", "B", "B", "B", "Ru", "Ru", "Ru", "Ru", "Ru", "Ru", "Ru", "Ru", "Ru", "Ru", "Ru", "Ru", "Ru", "Ru", "Ru"], "cartesian_positions_angstrom": [[-5.982, -10.414, -19.2], [-11.912, -10.415, -19.198], [-8.947, -10.396, -19.192], [-4.479, -7.847, -19.185], [-8.948, -0.166, -19.175], [-7.454, -2.762, -19.165], [-1.504, -2.763, -19.165], [-7.448, -7.868, -19.172], [-10.446, -7.868, -19.172], [-2.977, -5.298, -19.152], [-5.981, -5.297, -19.153], [-4.479, -2.759, -19.147], [-5.976, -0.193, -19.151], [-2.982, -0.194, -19.149], [-8.947, -5.275, -19.146], [-8.947, -1.883, -18.423], [-4.478, -9.548, -18.437], [-8.947, -7.006, -18.402], [-8.947, -12.096, -18.37], [-7.448, -9.557, -18.382], [-5.992, -7.032, -18.371], [-2.976, -1.916, -18.361], [-10.444, -9.558, -18.382], [-2.967, -7.031, -18.37], [-5.983, -1.915, -18.362], [-4.479, -4.439, -18.345], [-5.983, -12.114, -18.346], [-11.913, -12.114, -18.347], [-10.435, -4.459, -18.323], [-7.459, -4.458, -18.324], [-5.918, -10.383, -17.122], [-11.975, -10.384, -17.122], [-8.946, -10.4, -17.113], [-1.443, -2.697, -17.09], [-7.514, -2.694, -17.09], [-8.947, -0.242, -17.086], [-7.522, -7.841, -17.082], [-10.37, -7.842, -17.082], [-3.036, -5.346, -17.068], [-5.92, -5.347, -17.068], [-4.481, -2.696, -17.058], [-5.907, -0.228, -17.061], [-4.479, -7.847, -17.069], [-3.054, -0.228, -17.06], [-8.947, -5.37, -17.054], [-4.48, -9.692, -14.98], [-4.479, -6.21, -14.921], [-8.943, -7.058, -14.853], [-7.463, -10.698, -14.818], [-8.948, -1.762, -14.804], [-10.412, -10.592, -14.806], [-4.485, -1.115, -14.752], [-2.538, -3.687, -14.76], [-6.451, -3.707, -14.759], [-8.938, -0.154, -12.426], [-11.152, -11.449, -12.256], [-8.945, -6.199, -12.279], [-6.728, -11.459, -12.244], [-6.738, -4.709, -12.161], [-2.214, -4.703, -12.166], [-4.476, -0.142, -12.104], [-4.474, -6.068, -12.073], [-8.939, -7.833, -10.164], [-8.934, -1.396, -10.04], [-4.469, -7.849, -10.123], [-11.159, -9.571, -10.109], [-6.71, -9.566, -10.108], [-4.469, -1.531, -9.904], [-6.759, -3.12, -9.848], [-2.172, -3.118, -9.853], [-8.94, -6.445, -7.841], [-11.17, -11.247, -7.841], [-4.47, -6.425, -7.828], [-6.707, -11.247, -7.842], [-4.47, 0.049, -7.764], [-6.715, -4.978, -7.78], [-8.938, 0.049, -7.784], [-2.229, -4.975, -7.782], [-8.936, -7.841, -5.585], [-11.169, -9.564, -5.585], [-4.468, -7.841, -5.585], [-6.702, -9.564, -5.585], [-4.468, -1.464, -5.585], [-6.702, -3.188, -5.585], [-8.936, -1.464, -5.585], [-2.234, -3.188, -5.585], [-8.936, -6.376, -3.351], [-11.169, -11.288, -3.351], [-4.468, -6.376, -3.351], [-6.702, -11.288, -3.351], [-4.468, 0.0, -3.351], [-6.702, -4.912, -3.351], [-8.936, 0.0, -3.351], [-2.234, -4.912, -3.351], [-8.936, -7.841, -1.117], [-11.169, -9.564, -1.117], [-4.468, -7.841, -1.117], [-6.702, -9.564, -1.117], [-4.468, -1.464, -1.117], [-6.702, -3.188, -1.117], [-8.936, -1.464, -1.117], [-2.234, -3.188, -1.117], [-8.936, -6.376, 1.117], [-11.169, -11.288, 1.117], [-4.468, -6.376, 1.117], [-6.702, -11.288, 1.117], [-4.468, 0.0, 1.117], [-6.702, -4.912, 1.117], [-8.936, 0.0, 1.117], [-2.234, -4.912, 1.117], [-8.936, -7.841, 3.351], [-11.169, -9.564, 3.351], [-4.468, -7.841, 3.351], [-6.702, -9.564, 3.351], [-4.468, -1.464, 3.351], [-6.702, -3.188, 3.351], [-8.936, -1.464, 3.351], [-2.234, -3.188, 3.351], [-8.936, -6.376, 5.585], [-11.169, -11.288, 5.585], [-4.468, -6.376, 5.585], [-6.702, -11.288, 5.585], [-4.468, 0.0, 5.585], [-6.702, -4.912, 5.585], [-8.936, 0.0, 5.585], [-2.234, -4.912, 5.585], [-8.932, -7.747, 7.861], [-11.106, -9.449, 7.669], [-4.475, -7.894, 7.748], [-6.763, -9.472, 7.68], [-4.447, -1.477, 7.853], [-6.691, -3.188, 7.822], [-8.935, -1.462, 7.87], [-2.221, -3.207, 7.827], [-4.464, -12.447, 9.847], [-11.098, -11.162, 9.886], [-4.486, -6.477, 9.94], [-8.896, -12.646, 9.976], [-6.689, -5.018, 10.013], [-2.284, -5.025, 10.022], [-6.729, -11.089, 9.965], [-8.952, -6.442, 10.222], [-8.976, -8.022, 12.55], [-6.463, -9.98, 12.54], [-3.034, -4.228, 12.591], [-4.536, -7.388, 12.593], [-6.011, -4.182, 12.586], [-10.767, -10.547, 12.581], [-4.497, -0.645, 12.606], [-8.993, -3.209, 12.713], [-4.495, -12.455, 12.747], [-9.003, -11.658, 14.83], [-8.994, -1.413, 14.839], [-4.535, -8.988, 14.838], [-5.963, -6.502, 14.848], [-3.098, -6.509, 14.851], [-5.944, -1.368, 14.853], [-3.111, -1.359, 14.857], [-10.437, -8.973, 14.85], [-7.566, -8.969, 14.852], [-5.975, -11.616, 14.861], [-9.001, -6.536, 14.872], [-12.016, -11.612, 14.87], [-4.528, -3.935, 14.885], [-1.486, -3.902, 14.888], [-7.571, -3.904, 14.888], [-11.967, -9.868, 16.108], [-6.036, -9.87, 16.112], [-9.0, -9.9, 16.116], [-3.021, -4.778, 16.142], [-6.036, -4.778, 16.142], [-1.583, -2.21, 16.147], [-7.477, -2.212, 16.145], [-10.497, -12.418, 16.142], [-7.494, -12.415, 16.143], [-7.488, -7.296, 16.152], [-10.51, -7.294, 16.155], [-4.528, -2.246, 16.164], [-8.997, -4.814, 16.172], [-4.533, -7.328, 16.177], [-4.532, -12.441, 16.189], [-8.998, -11.574, 16.922], [-4.531, -9.055, 16.929], [-10.494, -9.03, 16.928], [-7.507, -9.032, 16.931], [-6.028, -6.466, 16.942], [-3.036, -6.466, 16.943], [-6.022, -1.385, 16.942], [-3.036, -1.384, 16.945], [-6.029, -11.569, 16.944], [-8.998, -1.395, 16.952], [-8.999, -6.476, 16.958], [-11.969, -11.569, 16.95], [-4.529, -3.945, 16.964], [-1.559, -3.937, 16.968], [-7.501, -3.938, 16.967], [-6.018, -4.784, 18.357], [-8.998, -4.782, 18.361], [-7.509, -7.329, 18.344], [-3.042, -4.784, 18.357], [-10.489, -7.329, 18.345], [-9.0, -9.88, 18.329], [-4.531, -7.333, 18.341], [-11.976, -9.878, 18.335], [-10.484, -12.428, 18.338], [-6.022, -9.879, 18.335], [-4.531, -12.43, 18.346], [-7.507, -2.228, 18.346], [-7.511, -12.427, 18.339], [-1.552, -2.228, 18.348], [-4.53, -2.23, 18.349], [-6.018, -6.481, 19.743], [-8.997, -6.481, 19.744], [-7.51, -9.029, 19.733], [-3.041, -6.482, 19.744], [-10.485, -9.029, 19.733], [-8.998, -11.575, 19.732], [-4.53, -9.03, 19.735], [-11.974, -11.575, 19.736], [-6.018, -1.374, 19.739], [-6.021, -11.575, 19.735], [-8.997, -1.376, 19.742], [-7.507, -3.926, 19.747], [-3.04, -1.374, 19.739], [-1.551, -3.926, 19.747], [-4.529, -3.927, 19.747], [-6.017, -4.779, 21.157], [-8.996, -4.778, 21.158], [-7.507, -7.329, 21.154], [-3.039, -4.779, 21.157], [-10.486, -7.329, 21.154], [-8.996, -9.877, 21.147], [-4.529, -7.33, 21.154], [-11.975, -9.877, 21.149], [-10.485, -12.427, 21.148], [-6.018, -9.878, 21.149], [-4.528, -12.427, 21.151], [-7.506, -2.226, 21.151], [-7.507, -12.427, 21.148], [-1.55, -2.226, 21.152], [-4.528, -2.226, 21.153], [-6.018, -6.48, 22.538], [-8.996, -6.479, 22.536], [-7.507, -9.029, 22.535], [-3.04, -6.48, 22.538], [-10.486, -9.029, 22.535], [-8.996, -11.578, 22.531], [-4.529, -9.029, 22.536], [-11.975, -11.578, 22.532], [-6.018, -1.376, 22.53], [-6.018, -11.578, 22.532], [-8.996, -1.376, 22.53], [-7.507, -3.928, 22.536], [-3.04, -1.376, 22.531], [-1.55, -3.928, 22.536], [-4.529, -3.928, 22.537], [-6.018, -4.774, 23.318], [-8.997, -4.773, 23.317], [-7.507, -7.323, 23.317], [-3.04, -4.774, 23.318], [-10.486, -7.323, 23.317], [-8.997, -9.872, 23.314], [-4.529, -7.324, 23.319], [-11.975, -9.872, 23.315], [-10.486, -12.422, 23.311], [-6.018, -9.872, 23.315], [-4.529, -12.423, 23.312], [-7.507, -2.221, 23.311], [-7.507, -12.422, 23.311], [-1.55, -2.221, 23.311], [-4.529, -2.222, 23.312], [-6.018, -6.478, 24.701], [-8.997, -6.478, 24.695], [-7.508, -9.027, 24.7], [-3.04, -6.478, 24.702], [-10.486, -9.027, 24.7], [-8.997, -11.575, 24.693], [-4.529, -9.027, 24.702], [-11.975, -11.575, 24.696], [-6.018, -1.374, 24.689], [-6.019, -11.575, 24.695], [-8.997, -1.375, 24.687], [-7.507, -3.927, 24.695], [-3.04, -1.374, 24.689], [-1.552, -3.927, 24.695], [-4.529, -3.927, 24.697], [-6.015, -4.778, 26.11], [-8.996, -4.774, 26.104], [-7.505, -7.326, 26.113], [-3.041, -4.778, 26.11], [-10.486, -7.326, 26.113], [-8.996, -9.872, 26.113], [-4.528, -7.328, 26.118], [-11.974, -9.873, 26.115], [-10.484, -12.421, 26.103], [-6.016, -9.872, 26.115], [-4.528, -12.421, 26.101], [-7.505, -2.227, 26.097], [-7.507, -12.421, 26.103], [-1.551, -2.227, 26.097], [-4.528, -2.227, 26.099], [-6.019, -6.479, 27.516], [-8.999, -6.473, 27.498], [-7.512, -9.025, 27.514], [-3.044, -6.479, 27.516], [-10.486, -9.026, 27.514], [-8.999, -11.574, 27.506], [-4.531, -9.027, 27.52], [-11.976, -11.577, 27.506], [-6.019, -1.375, 27.486], [-6.022, -11.577, 27.506], [-8.999, -1.376, 27.483], [-7.506, -3.929, 27.499], [-3.043, -1.375, 27.486], [-1.556, -3.929, 27.499], [-4.531, -3.93, 27.507]]}, "structure_relaxed_in_r2scan": {"lattice_angstrom": [[-8.936, 0.0, 0.0], [-4.468, -12.753, 0.0], [-0.053, -4.597, 48.05]], "species": ["B", "B", "B", "B", "B", "B", "B", "B", "B", "B", "B", "B", "B", "B", "B", "B", "B", "B", "B", "B", "B", "B", "B", "B", "B", "B", "B", "B", "B", "B", "Ru", "Ru", "Ru", "Ru", "Ru", "Ru", "Ru", "Ru", "Ru", "Ru", "Ru", "Ru", "Ru", "Ru", "Ru", "Te", "Te", "Te", "Cd", "Te", "Cd", "Te", "Cd", "Cd", "Zn", "Te", "Zn", "Te", "Te", "Te", "Zn", "Zn", "Te", "Te", "Te", "Cd", "Cd", "Te", "Cd", "Cd", "Zn", "Te", "Zn", "Te", "Zn", "Te", "Zn", "Te", "Te", "Cd", "Te", "Cd", "Te", "Cd", "Te", "Cd", "Zn", "Te", "Zn", "Te", "Zn", "Te", "Zn", "Te", "Te", "Cd", "Te", "Cd", "Te", "Cd", "Te", "Cd", "Zn", "Te", "Zn", "Te", "Zn", "Te", "Zn", "Te", "Te", "Cd", "Te", "Cd", "Te", "Cd", "Te", "Cd", "Zn", "Te", "Zn", "Te", "Zn", "Te", "Zn", "Te", "Te", "Cd", "Te", "Cd", "Te", "Cd", "Te", "Cd", "Zn", "Te", "Zn", "Zn", "Te", "Te", "Te", "Zn", "Te", "Cd", "Cd", "Te", "Cd", "Cd", "Te", "Te", "Te", "Ru", "Ru", "Ru", "Ru", "Ru", "Ru", "Ru", "Ru", "Ru", "Ru", "Ru", "Ru", "Ru", "Ru", "Ru", "B", "B", "B", "B", "B", "B", "B", "B", "B", "B", "B", "B", "B", "B", "B", "B", "B", "B", "B", "B", "B", "B", "B", "B", "B", "B", "B", "B", "B", "B", "Ru", "Ru", "Ru", "Ru", "Ru", "Ru", "Ru", "Ru", "Ru", "Ru", "Ru", "Ru", "Ru", "Ru", "Ru", "B", "B", "B", "B", "B", "B", "B", "B", "B", "B", "B", "B", "B", "B", "B", "Ru", "Ru", "Ru", "Ru", "Ru", "Ru", "Ru", "Ru", "Ru", "Ru", "Ru", "Ru", "Ru", "Ru", "Ru", "B", "B", "B", "B", "B", "B", "B", "B", "B", "B", "B", "B", "B", "B", "B", "B", "B", "B", "B", "B", "B", "B", "B", "B", "B", "B", "B", "B", "B", "B", "Ru", "Ru", "Ru", "Ru", "Ru", "Ru", "Ru", "Ru", "Ru", "Ru", "Ru", "Ru", "Ru", "Ru", "Ru", "B", "B", "B", "B", "B", "B", "B", "B", "B", "B", "B", "B", "B", "B", "B", "Ru", "Ru", "Ru", "Ru", "Ru", "Ru", "Ru", "Ru", "Ru", "Ru", "Ru", "Ru", "Ru", "Ru", "Ru"], "cartesian_positions_angstrom": [[-5.975, -10.385, -19.208], [-11.912, -10.386, -19.208], [-8.943, -10.361, -19.206], [-4.475, -7.826, -19.195], [-8.944, -0.139, -19.208], [-7.454, -2.729, -19.183], [-1.498, -2.73, -19.184], [-7.449, -7.843, -19.189], [-10.437, -7.844, -19.19], [-2.977, -5.269, -19.182], [-5.974, -5.268, -19.182], [-4.475, -2.726, -19.174], [-5.97, -0.163, -19.186], [-2.98, -0.162, -19.187], [-8.944, -5.25, -19.168], [-8.945, -1.843, -18.437], [-4.475, -9.515, -18.436], [-8.944, -6.973, -18.407], [-8.943, -12.057, -18.393], [-7.441, -9.542, -18.39], [-5.994, -7.002, -18.382], [-2.974, -1.876, -18.38], [-10.446, -9.543, -18.39], [-2.957, -7.003, -18.383], [-5.977, -1.878, -18.378], [-4.474, -4.398, -18.362], [-5.976, -12.08, -18.387], [-11.91, -12.081, -18.386], [-10.43, -4.425, -18.35], [-7.456, -4.425, -18.348], [-5.899, -10.385, -17.103], [-11.99, -10.387, -17.103], [-8.943, -10.358, -17.109], [-1.437, -2.67, -17.073], [-7.521, -2.665, -17.072], [-8.946, -0.201, -17.108], [-7.528, -7.828, -17.085], [-10.358, -7.828, -17.085], [-3.049, -5.32, -17.069], [-5.899, -5.321, -17.069], [-4.472, -2.651, -17.059], [-5.899, -0.2, -17.073], [-4.477, -7.805, -17.06], [-3.05, -0.196, -17.074], [-8.946, -5.311, -17.056], [-4.478, -9.665, -14.981], [-4.477, -6.182, -14.969], [-8.944, -7.018, -14.895], [-7.48, -10.67, -14.842], [-8.946, -1.656, -14.86], [-10.404, -10.633, -14.838], [-4.476, -1.067, -14.843], [-2.346, -3.84, -14.802], [-6.68, -3.894, -14.807], [-8.938, -0.199, -12.378], [-11.169, -11.496, -12.258], [-8.949, -6.305, -12.298], [-6.71, -11.5, -12.256], [-6.768, -4.757, -12.139], [-2.19, -4.747, -12.148], [-4.473, -0.175, -12.167], [-4.476, -6.052, -12.099], [-8.941, -7.885, -10.14], [-8.938, -1.432, -9.987], [-4.471, -7.862, -10.145], [-11.18, -9.609, -10.147], [-6.7, -9.605, -10.15], [-4.471, -1.54, -9.915], [-6.752, -3.139, -9.854], [-2.19, -3.139, -9.857], [-8.938, -6.452, -7.86], [-11.171, -11.249, -7.832], [-4.469, -6.44, -7.858], [-6.705, -11.247, -7.834], [-4.47, 0.047, -7.786], [-6.71, -4.99, -7.77], [-8.938, 0.058, -7.782], [-2.23, -4.989, -7.77], [-8.936, -7.841, -5.585], [-11.169, -9.564, -5.585], [-4.468, -7.841, -5.585], [-6.702, -9.564, -5.585], [-4.468, -1.464, -5.585], [-6.702, -3.188, -5.585], [-8.936, -1.464, -5.585], [-2.234, -3.188, -5.585], [-8.936, -6.376, -3.351], [-11.169, -11.288, -3.351], [-4.468, -6.376, -3.351], [-6.702, -11.288, -3.351], [-4.468, 0.0, -3.351], [-6.702, -4.912, -3.351], [-8.936, 0.0, -3.351], [-2.234, -4.912, -3.351], [-8.936, -7.841, -1.117], [-11.169, -9.564, -1.117], [-4.468, -7.841, -1.117], [-6.702, -9.564, -1.117], [-4.468, -1.464, -1.117], [-6.702, -3.188, -1.117], [-8.936, -1.464, -1.117], [-2.234, -3.188, -1.117], [-8.936, -6.376, 1.117], [-11.169, -11.288, 1.117], [-4.468, -6.376, 1.117], [-6.702, -11.288, 1.117], [-4.468, 0.0, 1.117], [-6.702, -4.912, 1.117], [-8.936, 0.0, 1.117], [-2.234, -4.912, 1.117], [-8.936, -7.841, 3.351], [-11.169, -9.564, 3.351], [-4.468, -7.841, 3.351], [-6.702, -9.564, 3.351], [-4.468, -1.464, 3.351], [-6.702, -3.188, 3.351], [-8.936, -1.464, 3.351], [-2.234, -3.188, 3.351], [-8.936, -6.376, 5.585], [-11.169, -11.288, 5.585], [-4.468, -6.376, 5.585], [-6.702, -11.288, 5.585], [-4.468, 0.0, 5.585], [-6.702, -4.912, 5.585], [-8.936, 0.0, 5.585], [-2.234, -4.912, 5.585], [-8.932, -7.776, 7.825], [-11.119, -9.471, 7.705], [-4.471, -7.892, 7.748], [-6.749, -9.486, 7.708], [-4.445, -1.5, 7.845], [-6.715, -3.197, 7.857], [-8.938, -1.441, 7.896], [-2.203, -3.224, 7.866], [-4.468, -12.443, 9.934], [-11.091, -11.176, 9.919], [-4.49, -6.503, 9.99], [-8.905, -12.688, 9.994], [-6.699, -5.039, 10.018], [-2.271, -5.054, 10.034], [-6.744, -11.108, 9.973], [-8.946, -6.459, 10.182], [-8.972, -7.95, 12.62], [-6.507, -10.028, 12.582], [-3.053, -4.167, 12.611], [-4.516, -7.361, 12.644], [-5.986, -4.164, 12.612], [-10.677, -10.594, 12.629], [-4.49, -0.649, 12.646], [-8.991, -3.199, 12.733], [-4.496, -12.467, 12.795], [-8.999, -11.677, 14.816], [-8.995, -1.45, 14.833], [-4.538, -8.979, 14.847], [-5.957, -6.478, 14.86], [-3.103, -6.481, 14.863], [-5.939, -1.368, 14.857], [-3.11, -1.356, 14.862], [-10.422, -8.95, 14.842], [-7.579, -8.943, 14.842], [-5.961, -11.586, 14.852], [-8.999, -6.522, 14.889], [-12.023, -11.556, 14.856], [-4.523, -3.952, 14.888], [-1.467, -3.903, 14.878], [-7.583, -3.905, 14.876], [-11.968, -9.858, 16.134], [-6.03, -9.868, 16.137], [-9.001, -9.905, 16.122], [-3.023, -4.766, 16.17], [-6.029, -4.765, 16.169], [-1.581, -2.22, 16.164], [-7.475, -2.221, 16.16], [-10.501, -12.417, 16.142], [-7.485, -12.418, 16.15], [-7.488, -7.284, 16.174], [-10.506, -7.285, 16.176], [-4.526, -2.249, 16.178], [-8.995, -4.808, 16.195], [-4.533, -7.32, 16.19], [-4.523, -12.457, 16.185], [-8.995, -11.578, 16.936], [-4.532, -9.039, 16.955], [-10.488, -9.022, 16.949], [-7.509, -9.025, 16.952], [-6.024, -6.457, 16.972], [-3.036, -6.458, 16.974], [-6.019, -1.379, 16.961], [-3.036, -1.38, 16.968], [-6.018, -11.567, 16.959], [-8.995, -1.389, 16.961], [-8.998, -6.467, 16.992], [-11.974, -11.561, 16.959], [-4.527, -3.943, 16.985], [-1.554, -3.935, 16.986], [-7.5, -3.936, 16.985], [-6.012, -4.774, 18.361], [-8.995, -4.768, 18.363], [-7.507, -7.322, 18.345], [-3.042, -4.774, 18.362], [-10.486, -7.321, 18.346], [-8.999, -9.874, 18.321], [-4.529, -7.321, 18.342], [-11.976, -9.868, 18.333], [-10.485, -12.419, 18.329], [-6.019, -9.871, 18.334], [-4.527, -12.421, 18.344], [-7.505, -2.219, 18.343], [-7.506, -12.42, 18.332], [-1.549, -2.22, 18.346], [-4.528, -2.219, 18.348], [-6.02, -6.479, 19.752], [-8.998, -6.478, 19.752], [-7.511, -9.031, 19.74], [-3.041, -6.479, 19.753], [-10.487, -9.03, 19.742], [-8.998, -11.576, 19.734], [-4.531, -9.028, 19.742], [-11.977, -11.574, 19.738], [-6.02, -1.371, 19.742], [-6.019, -11.576, 19.736], [-8.997, -1.37, 19.744], [-7.504, -3.925, 19.755], [-3.04, -1.372, 19.743], [-1.554, -3.926, 19.756], [-4.529, -3.924, 19.755], [-6.016, -4.773, 21.146], [-8.995, -4.773, 21.145], [-7.506, -7.326, 21.141], [-3.039, -4.773, 21.146], [-10.485, -7.326, 21.141], [-8.996, -9.874, 21.132], [-4.529, -7.325, 21.142], [-11.975, -9.873, 21.136], [-10.485, -12.421, 21.133], [-6.018, -9.874, 21.136], [-4.528, -12.42, 21.138], [-7.506, -2.219, 21.137], [-7.506, -12.421, 21.134], [-1.549, -2.219, 21.138], [-4.528, -2.22, 21.139], [-6.018, -6.478, 22.524], [-8.996, -6.478, 22.52], [-7.507, -9.028, 22.52], [-3.039, -6.478, 22.524], [-10.486, -9.028, 22.52], [-8.996, -11.576, 22.516], [-4.529, -9.028, 22.522], [-11.975, -11.576, 22.518], [-6.018, -1.373, 22.513], [-6.018, -11.576, 22.518], [-8.996, -1.372, 22.514], [-7.507, -3.926, 22.518], [-3.039, -1.373, 22.514], [-1.55, -3.926, 22.518], [-4.529, -3.926, 22.521], [-6.017, -4.771, 23.313], [-8.995, -4.772, 23.311], [-7.506, -7.322, 23.312], [-3.038, -4.771, 23.313], [-10.485, -7.322, 23.313], [-8.996, -9.87, 23.308], [-4.528, -7.322, 23.314], [-11.974, -9.87, 23.31], [-10.485, -12.419, 23.306], [-6.017, -9.87, 23.311], [-4.527, -12.419, 23.309], [-7.506, -2.218, 23.305], [-7.506, -12.419, 23.307], [-1.549, -2.218, 23.306], [-4.527, -2.218, 23.307], [-6.017, -6.476, 24.696], [-8.996, -6.477, 24.689], [-7.508, -9.025, 24.694], [-3.04, -6.476, 24.695], [-10.485, -9.025, 24.694], [-8.997, -11.572, 24.689], [-4.529, -9.025, 24.696], [-11.975, -11.572, 24.69], [-6.016, -1.37, 24.682], [-6.018, -11.573, 24.691], [-8.996, -1.371, 24.681], [-7.507, -3.923, 24.685], [-3.04, -1.37, 24.682], [-1.55, -3.924, 24.685], [-4.528, -3.924, 24.689], [-6.015, -4.771, 26.079], [-8.994, -4.768, 26.075], [-7.503, -7.32, 26.088], [-3.037, -4.771, 26.078], [-10.485, -7.321, 26.088], [-8.994, -9.869, 26.087], [-4.526, -7.323, 26.091], [-11.971, -9.868, 26.088], [-10.483, -12.418, 26.081], [-6.017, -9.869, 26.089], [-4.526, -12.42, 26.082], [-7.504, -2.219, 26.071], [-7.506, -12.418, 26.081], [-1.548, -2.219, 26.069], [-4.526, -2.218, 26.073], [-6.015, -6.476, 27.498], [-8.996, -6.472, 27.478], [-7.51, -9.023, 27.496], [-3.041, -6.476, 27.497], [-10.482, -9.023, 27.496], [-8.996, -11.572, 27.491], [-4.528, -9.027, 27.501], [-11.972, -11.576, 27.491], [-6.017, -1.372, 27.469], [-6.02, -11.577, 27.491], [-8.997, -1.374, 27.466], [-7.504, -3.923, 27.47], [-3.039, -1.373, 27.468], [-1.553, -3.923, 27.47], [-4.528, -3.924, 27.483]]}}], "notes_on_the_results": {"notes": ["the search could add or remove atoms at the chemical potentials given, as if from a reservoir, and the interface energy includes what that gained; had the two crystals been their only source, with pure elements left over or the alloy's proportions shifted, the same cells would give 1.57 J/m², or less if those elements reacted in turn"]}, "run_times": ["structure search with the learned potential PET-MAD, 3 runs (282 to 316 atoms): 1,740 to 1,841 s each on 16 vCPUs (AMD EPYC, Intel Xeon).", "r²SCAN relaxation in our DFT code (316 atoms): 644 s on 60 vCPUs (AMD EPYC).", "r²SCAN single point in our DFT code (316 atoms): 3,118 s on 60 vCPUs (Intel Xeon)."]}